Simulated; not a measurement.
{"formula": "GaTe", "space_group": "R3m", "property": "second-order optical susceptibility", "method": {"name": "r²SCAN perturbation theory to third order, for the electrons at low frequency with the ions held, on the structure from r²SCAN+rVV10", "program": "The DFT code, with our own scripts for the figures over directions", "known_error": "In our tests on CdTe, ZnGeP₂, GaAs and ZnO, whose gaps in r²SCAN are under 1.5 eV, the largest entries were 1.2, 1.2, 1.35 and 3.2 times those measured with infrared light (ZnO's by Zu et al., arXiv:2304.14532), and a smaller entry was far rougher."}, "notes": ["The response has local fields but no excitons, and keeps r²SCAN's own gap, which is about 0.6 eV on its k-mesh, though a mesh can miss the band edges.", "d is half of χ⁽²⁾, in Voigt's notation with x along a and z along c. Symmetry, and Kleinman's at low frequency, gives the entries that aren't listed, and all change sign in the inverted crystal.", "A powder's d is Kurtz and Perry's root mean square over orientations, which ignores phase matching. The largest d is a size, without its sign.", "The values leave out spin–orbit coupling.", "The remaining notes are on the crystal's structure and ground state.", "Without spin–orbit coupling, a narrow gap in r²SCAN+rVV10 of a compound of Sb, Te, Hg or Tl can be too wide as well as too narrow."], "values": {"powder_d_pm_per_V": 38.8, "largest_d_with_pump_and_harmonic_polarised_alike_pm_per_V": 55.5, "light_polarised_for_that_d": "at θ = 85° from z and φ = 30° from x", "d_pm_per_V": {"d22": 54.8, "d33": -13.5, "d31": -5.17}, "refractive_indices_for_light_polarised": {"across c": 3.052, "along c": 2.653}, "miller_ratio_pm_per_V": 0.09}, "structure": {"cell": {"a": 4.071, "c": 25.381}, "sites": [["Ga", "3a", 0, 0, 0], ["Ga", "3a", 0, 0, 0.0956], ["Te", "3a", 0, 0, 0.2839], ["Te", "3a", 0, 0, 0.4785]], "relaxed_in": "r²SCAN+rVV10", "starting_structure": "a calculated one from the Alexandria database"}, "ground_state": {"method": "r²SCAN+rVV10", "program": "dft", "energy_above_hull_meV_per_atom": 0, "magnetic_order": "none"}, "notes_on_the_results": {"notes": ["Miller's ratio is the powder's d over the cube of the mean linear susceptibility. The run bounds its own numerical error at 0.10 pm/V in an entry of d."]}, "run_times": {"this_property": ["r²SCAN DFPT Raman tensors and χ⁽²⁾ with their ground state (4 atoms, 6×6×6 k-mesh, 13×13×13 k-mesh for the density and further k-points of its own for the field's response): 2.9 min on 16 vCPUs (AMD EPYC)."]}}